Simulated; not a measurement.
{"fragment": "CH", "formula": "CH", "covered_by": "O*, 4 in the cell, or 3.9 a nm²", "face": "Ru(0001)", "about": "Part of a network of reactions for the thermal atomic layer deposition of Ru on itself. The slab was cut from the crystal at rev-vdW-DF2's lattice (a = 2.711, c = 4.276 Å), and is 6.4 Å thick, with its lowest 50% of atoms held. In rev-vdW-DF2's tests of this slab with Cl, CO and an adatom, a finer k-mesh than the energies' moved an energy of adsorption by up to 0.01 eV (0.5%), a wider cell (where the site was the same) by 0.01 eV (0.6%), and more held layers by 0.07 eV (3.3%), where the percentages are of those energies' mean size.", "method": "Plane-wave PAW DFT in our DFT code. rev-vdW-DF2 made the structures and vibrations, from starts that learned potentials proposed, and r²SCAN+rVV10, optB88-vdW and RPBE are single points on those structures. optB88-vdW is close kin to rev-vdW-DF2, so their agreement shows little. RPBE has no dispersion, so it binds large fragments too weakly, to the slab and to each other. A star marks what is adsorbed. Energies are electronic, with no zero-point energy unless they say so. PET-MAD ran with D3 dispersion. The slab is Ru64, with its lowest 32 atoms held, in a cell of 1.02 nm² by 22.5 Å, with a dipole correction. Its k-mesh is 2×2 shifted for structures and 3×3 shifted for energies, which are extrapolated from a Gaussian smearing of 0.2 eV. Each energy had a search for lower electronic states. rev-vdW-DF2's also tested for a magnet, and the other methods have spin only where it found one. In a bond or a structure the slab's atoms are marked (s) and the layer's (l), and z is from the slab's highest atom under the layer alone. Atoms count as bonded within 1.22 times the sum of their covalent radii plus 0.1 Å, and hollows of different stacking aren't told apart. Wavenumbers are with the slab held still, so by the reduced mass the stretch of a bond to one of its atoms is too low, by up to about half where that atom is much the lighter. The layer is held still too, so the stretch of a heavy atom's bond to one of its light atoms can be several times too low. The layer's copies are spectators, and whatever the equation names is added to them. Every structure has that same count, which stay whole on the slab but are arranged anew, and its energy is taken against the layer alone, as its own search arranged it, which needn't be the lowest way. What is added can squeeze the spectators into the rest of a small cell, which can cost more than on a wide face at this coverage. Only a metal atom that is added, bare or in a complex, may bond to spectators, and not if one of its ligands is their like. Any other bond to one counts as another species, and so as another step. Whether such a layer would form, or last at a process's temperature, isn't tested here.", "the_layer_alone_in_rev-vdW-DF2": {"copies_by_their_bonds": {"O to 3 Ru": 4}}, "known_errors": ["Against 9 binding energies of H, O and small molecules on Ru, Rh and Ir, derived from measurements, the mean absolute error was 0.33 eV (29% of the mean size) in rev-vdW-DF2, 0.49 (43%) in r²SCAN+rVV10, 0.33 (29%) in optB88-vdW and 0.29 (25%) in RPBE. In rev-vdW-DF2, all of them were too strong. RPBE's error is mostly that of NH₃ and two alkanes, which it binds too weakly or not at all. In rev-vdW-DF2, 7 differences between them of over 0.2 eV (0.61 on average) were 25% off, and 100% had the right sign. So rev-vdW-DF2 missed our pass mark (0.2 eV and 25%, with differences under 50% off and 85% right in sign). Trends between faces are barely tested. No measured case had a halogen, a precursor or a large ligand, or was on Mo or a compound.", "That check is of clean faces. Among spectators only two values were checked, water's binding among O on Ru and CO's barrier to burning among O on Rh (with 0.44 of a layer, against the measured 0.5), and the mean absolute error was 0.18 eV (20% of the mean size) in rev-vdW-DF2, 0.33 (37%) in r²SCAN+rVV10, 0.18 (21%) in optB88-vdW and 0.27 (30%) in RPBE. These are too few for a pass.", "A lower arrangement may exist. A fragment that is no step's reactant has seldom had such a start.", "Of 161 random states and tops on covered faces, a search twice as long from another seed found one lower by over 0.1 eV for 29 (18%), by 1.12 eV at most, and only a higher one for 25. It found one for 1 of the 2 that had none.", "In 14 random cases with no spin in the narrower cells, VASP's r²SCAN+rVV10 gave the saddles' heights over their two ends within 0.008 eV of this program's on average (1.0% of their mean size), and 0.04 eV at worst."], "search": "The learned potential PET-MAD relaxed 56 starts, and then 32 changes to the lowest. Another learned potential relaxed the lowest again. DFT relaxed 3 of the proposed structures.", "reaction": "CH4(g) → CH* + 1.5 H2(g)", "its_energy_eV": {"covered": {"rev-vdW-DF2": 0.92, "r²SCAN+rVV10": 1.03, "optB88-vdW": 0.98, "RPBE": 1.36, "range": "0.44 eV, 41% of their mean size (0.11 eV without RPBE)", "signs": "agree"}, "clean": {"rev-vdW-DF2": 0.43, "r²SCAN+rVV10": 0.44, "optB88-vdW": 0.49, "RPBE": 0.87}}, "rise_from_the_clean_face_eV": {"rev-vdW-DF2": 0.49, "r²SCAN+rVV10": 0.59, "optB88-vdW": 0.5, "RPBE": 0.5, "range": "0.10 eV, 19% of their mean size (0.10 eV without RPBE)", "signs": "agree"}, "in_rev-vdW-DF2": {"bonded": "C to 3 Ru", "bonded_on_the_clean_face": "C to 3 Ru", "bonds_to_the_slab_Å": {"C1–Ru(s)": [2.0, 2.0, 2.0]}, "own_bonds_Å": {"C1–H2": 1.1}, "bader_charge_e": -0.41, "bader_charges_e": {"C1": -0.51, "H2": 0.1}, "work_function_eV": {"the_layer_alone": 5.46, "with_it": 5.37}, "wavenumbers_cm-1": "408 455 587 662 707 2979", "to_the_nearest_spectators_Å": ["C1–O(l) 2.83", "C1–O(l) 2.83", "C1–O(l) 4.65"], "structure_Å": "C1 0.00 0.00 1.25; H2 0.08 -0.05 2.35; Ru(s) -1.44 -0.73 0.06; Ru(s) -0.08 1.61 0.06; Ru(s) 1.34 -0.78 -0.01; O(l) 1.40 2.46 1.19; O(l) -1.43 -2.44 1.19; O(l) 4.03 -2.32 1.13"}, "run_times": ["a search for a fragment's layers with the learned potential PET-MAD (82 atoms): 707 s on 16 vCPUs (AMD EPYC).", "anneals by molecular dynamics, and relaxations with a learned potential, and not DFT (68 atoms): 100 s on one shared H100.", "relaxations with a learned potential, and not DFT, 2 runs (68 to 70 atoms): 1 s each on one shared H100.", "rev-vdW-DF2 relaxation of a slab in our DFT code, 7 runs (68 to 70 atoms): 27 to 86 s each on 16 vCPUs (AMD EPYC, Intel Xeon).", "rev-vdW-DF2 single point on a slab in our DFT code, with a search for lower electronic states, 3 runs (68 to 70 atoms): 15 to 461 s each on 16 vCPUs (AMD EPYC, Intel Xeon).", "a search for a fragment's poses with the learned potential PET-MAD (66 atoms): 58 s on 16 vCPUs (AMD EPYC).", "a search for a fragment's poses among spectators with the learned potential PET-MAD (70 atoms): 83 s on 16 vCPUs (AMD EPYC).", "r²SCAN+rVV10 single point on a slab in our DFT code, with a search for lower electronic states, 2 runs (68 to 70 atoms): 116 to 243 s each on 16 vCPUs (AMD EPYC, Intel Xeon).", "optB88-vdW single point on a slab in our DFT code, with a search for lower electronic states, 2 runs (68 to 70 atoms): 42 to 71 s each on 16 vCPUs (AMD EPYC, Intel Xeon).", "RPBE single point on a slab in our DFT code, with a search for lower electronic states, 2 runs (68 to 70 atoms): 25 to 59 s each on 16 vCPUs (AMD EPYC, Intel Xeon).", "rev-vdW-DF2 force constants of an adsorbate by finite differences in our DFT code (70 atoms): 272 s on 16 vCPUs (Intel Xeon)."]}